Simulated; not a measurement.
{"formula": "NaLiHSiB3O8", "space_group": "P2_1/c", "property": "relaxed structure and ground state", "method": {"name": "revPBE+D3", "program": "dft", "in_general": "The crystal is relaxed with density functional theory in a plane-wave PAW code, using revPBE+D3, with spin. That is revPBE, a GGA functional, with the D3(BJ) correction for dispersion forces. DFT starts from a learned potential's guess (PET-MAD or PET-OMat) where that lies near the starting structure, and from the starting structure too where the guess goes far. A few collinear magnetic orders are tried wherever a moment survives, and the relaxation keeps the starting symmetry unless such an order lowers it. All this is at 0 K, for perfectly ordered crystals, without zero-point energy, spin–orbit coupling or a Hubbard U."}, "values": {"volume_Å3_per_atom": 9.97, "density_g_per_cm3": 2.44, "formation_energy_eV_per_atom": -2.291, "band_gap_eV": 5.63, "least_direct_gap_eV": 5.63, "magnetic_order": "none"}, "structure": {"cell": {"a": 6.765, "b": 13.891, "c": 7.681, "beta": 124.01}, "sites": [["Na", "4e", 0.0227, 0.008, 0.2388], ["Li", "4e", 0.4568, 0.1993, 0.1285], ["H", "4e", 0.3075, 0.6148, 0.0501], ["Si", "4e", 0.0457, 0.7473, 0.7095], ["B", "4e", 0.2308, 0.1512, 0.6828], ["B", "4e", 0.3211, 0.6498, 0.5842], ["B", "4e", 0.4621, 0.005, 0.7129], ["O", "4e", 0.0248, 0.1526, 0.7053], ["O", "4e", 0.1257, 0.6578, 0.3607], ["O", "4e", 0.1855, 0.2227, 0.5209], ["O", "4e", 0.2459, 0.0512, 0.6156], ["O", "4e", 0.2789, 0.7152, 0.7118], ["O", "4e", 0.3194, 0.5458, 0.6452], ["O", "4e", 0.4506, 0.1729, 0.8823], ["O", "4e", 0.4659, 0.5919, 0.1629]], "relaxed_in": "revPBE+D3", "starting_structure": "a measured one from the Crystallography Open Database", "before_relaxation": {"space_group": "P2_1/c", "cell": {"a": 6.762, "b": 13.802, "c": 7.688, "beta": 124.09}, "sites": [["Na", "4e", 0.0267, 0.0094, 0.2456], ["Li", "4e", 0.462, 0.1995, 0.1383], ["H", "4e", 0.301, 0.6007, 0.064], ["Si", "4e", 0.0378, 0.7461, 0.7048], ["B", "4e", 0.2096, 0.1602, 0.6623], ["B", "4e", 0.308, 0.6507, 0.584], ["B", "4e", 0.471, 0.0022, 0.714], ["O", "4e", 0.0267, 0.1517, 0.7127], ["O", "4e", 0.115, 0.6584, 0.3491], ["O", "4e", 0.1843, 0.2241, 0.5105], ["O", "4e", 0.2543, 0.0506, 0.6239], ["O", "4e", 0.2673, 0.7182, 0.7102], ["O", "4e", 0.3154, 0.544, 0.648], ["O", "4e", 0.4511, 0.1725, 0.8802], ["O", "4e", 0.4701, 0.5949, 0.1638]]}}, "measured": ["Measured at 298 K: a = 6.762 Å, b = 13.802 Å, c = 7.688 Å and β = 124.09° (Whitfield et al., Acta Crystallographica B, 2007; COD 2102838). The relaxed volume is 0.7% larger. In the measured cell, the relaxed fractional coordinates put every atom but H within 0.19 Å of its measured place, and every H within 0.24 Å. A measured place of H is often rough, above all where it was found with X-rays, which hardly see H and put it too near the atom that it is bonded to. One Si atom's 4 nearest O in the measured crystal lie at a mean of 1.59 Å, and in the relaxed one the same atoms lie at a mean of 1.64 Å. Either the calculation or the measurement may be at fault, since published coordinates are often much less sure than the cell."], "notes_on_the_results": {"notes": ["Relaxed NaLiHSiB₃O₈: space group P2_1/c, 60 atoms in the primitive cell, 9.97 Å³ per atom, 2.44 g/cm³", "Neighbours: Na has 6 O at 2.25 to 2.74 Å [2 more O at 3.26 to 3.31 Å]. Li has 4 O at 1.88 to 2.03 Å [LiO₄, with angles of 102 to 122°; 1 more O at 2.65 Å]. H has 1 O at 0.98 Å, and faces 1 O at 2.06 Å (O–H···O 174°). Si has 4 O (2 at 1.63, 1 at 1.64 and 1 at 1.65 Å) [SiO₄ tetrahedron, angles 106 to 115°]. B1 and B2 have 4 O at 1.45 to 1.52 Å. B3 has 3 O (1 at 1.37, 1 at 1.38 and 1 at 1.40 Å). O1 and O2 have 1 B at 1.47 to 1.50 Å, 1 Si at 1.64 to 1.65 Å (B–O–Si 123 to 128°) and 1 Na at 2.25 to 2.33 Å. O3 and O5 have 1 B at 1.48 Å, 1 Si at 1.63 Å (B–O–Si 135°) and 1 Li at 1.88 to 1.91 Å. O4 and O6 have 2 B at 1.37 to 1.52 Å (116 to 120° apart) and 2 Na at 2.48 to 2.74 Å. O7 has 2 B at 1.45 Å (120° apart) and 1 Li at 1.90 Å. O8 has 1 H at 0.98 Å, 1 B at 1.40 Å and 1 Li at 2.03 Å. The shortest Li–Si distance is 2.96 Å, Na–B 3.00 Å, Na–Si 3.48 Å, Na–Na 3.51 Å and Si–Si 3.84 Å.", "DFT ends in this structure both from the starting structure and from a learned potential's guess.", "Formation energy: −2.291 eV per atom, from bcc Na (space group Im-3m), bcc Li (space group Im-3m), H₂ molecules, Si (space group Fd-3m), α-rhombohedral B (space group R-3m) and O₂ molecules.", "Magnetism: no moments survive from a start with parallel spins.", "Band gap (revPBE+D3): 5.63 eV, direct, at Γ."]}, "run_times": {"this_calculation": ["The learned potential PET-MAD, first guess at the structure, which DFT may not use (60 atoms): 22 s on 4 vCPUs (AMD EPYC).", "revPBE+D3 single point, 3 runs (60 atoms): from 10 s (18 k-points, spin-polarised) to 25 s (72 k-points) on 16 vCPUs (AMD EPYC), summing to 47 s.", "revPBE+D3 relaxation, 2 runs (60 atoms): 10 s (12 k-points, 7 steps) and 13 s (18 k-points, 6 steps) on 16 vCPUs (AMD EPYC).", "revPBE+D3 single point with band energies, 2 runs (60 atoms, 18 k-points): 11 s (bands at 7 k-points) and 20 s (bands at 72 k-points) on 16 vCPUs (AMD EPYC).", "s-dftd3, D3 dispersion energies at several volumes (60 atoms): 2 s on 4 vCPUs (AMD EPYC).", "Together these used 29 vCPU-minutes."]}}